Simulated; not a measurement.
{"formula": "Sr2GaGe", "space_group": "P2_1/m", "property": "relaxed structure and formation energy", "method": {"name": "r²SCAN", "program": "dft", "known_error": "On alloys and other crystals with few anions or none in our tests, it missed measured formation enthalpies by 0.05 eV per atom and volumes by 1.5% on average. Its competing phases and elements may have used any of our builds. Put on one zero, their energies agreed within 0.13 meV per atom in nine of ten, but about one magnetic run in fifty ended in another state."}, "notes": ["A learned potential took the relaxation's first steps, and DFT finished it. No distortion of lower symmetry was looked for, except any that an order of spins or orbitals brings, so the crystal may be unstable against one.", "The hull is built from a list of measured and predicted phases of these elements, in the same method. Most of those were relaxed by a learned potential and then loosely by DFT, which in a few left the potential's cell as it was.", "The states at the Fermi level are averaged over about 0.1 eV.", "A label such as Sr1 counts that element's sites, in the structure's order.", "The formation energy is relative to fcc Sr (ferromagnetic in r²SCAN, unlike the real metal; the moments lower that metal by about 8 meV per Sr atom), α-Ga and diamond Ge."], "structure": {"cell": {"a": 6.348, "b": 4.274, "c": 9.238, "beta": 107.62}, "sites": [["Sr", "2e", 0.2062, 0.25, 0.4289], ["Sr", "2e", 0.7119, 0.25, 0.9319], ["Ga", "2e", 0.65, 0.25, 0.2824], ["Ge", "2e", 0.1532, 0.25, 0.783]], "relaxed_in": "r²SCAN", "before_relaxation": {"source": "a calculated one from the Alexandria database", "space_group": "P2_1/m", "cell": {"a": 6.379, "b": 4.317, "c": 9.269, "beta": 107.74}, "sites": [["Sr", "2e", 0.2062, 0.25, 0.4278], ["Sr", "2e", 0.7126, 0.25, 0.9323], ["Ga", "2e", 0.6476, 0.25, 0.2829], ["Ge", "2e", 0.1527, 0.25, 0.7827]]}}, "values": {"formation_energy_eV_per_atom": -0.635, "energy_above_hull_meV_per_atom": 26, "cohesive_energy_eV_per_atom": 3.21, "band_gap_eV": 0.0, "states_at_fermi_level_per_eV_per_atom": 0.51, "unenhanced_sommerfeld_coefficient_mJ_per_K2_per_mol_of_atoms": 1.2, "density_g_per_cm3": 4.42, "volume_Å3_per_atom": 29.86, "magnetic_order": "none", "dimensions_of_bonding": 3, "is_polar": false, "nearest_neighbours_Å": {"Ga–Ge": 2.64, "Sr–Ge": 3.3}, "neighbours": {"Sr1": "3 Ge (2 at 3.30 and 1 at 3.39 Å), 4 Ga (2 at 3.32, 1 at 3.38 and 1 at 3.47 Å) and 8 Sr at 3.90 to 4.27 Å", "Sr2": "4 Ge (2 at 3.30, 1 at 3.39 and 1 at 3.47 Å), 3 Ga (2 at 3.32 and 1 at 3.38 Å) and 6 Sr (2 at 3.93, 2 at 4.09 and 2 at 4.12 Å)", "Ga": "2 Ge at 2.64 Å (108° apart) and 7 Sr (4 at 3.32, 2 at 3.38 and 1 at 3.47 Å)", "Ge": "2 Ga at 2.64 Å (108° apart) and 7 Sr (4 at 3.30, 2 at 3.39 and 1 at 3.47 Å)"}, "lowest_mixture_of_other_formulas": [{"formula": "Sr3Ga2Ge2", "space_group": "Immm", "share_of_atoms": 0.438, "formation_energy_eV_per_atom": -0.697, "structure_is_by_analogy": true}, {"formula": "Sr2Ge", "space_group": "Pnma", "share_of_atoms": 0.375, "formation_energy_eV_per_atom": -0.649, "structure_is_from": "the Materials Project"}, {"formula": "SrGa2", "space_group": "P6/mmm", "share_of_atoms": 0.188, "formation_energy_eV_per_atom": -0.602, "structure_is_from": "the Materials Project"}], "energy_above_that_mixture_meV_per_atom": 26}, "notes_on_the_results": {"notes": ["Another structure of this formula, one built by analogy with a form of Sr₂GaSi, in space group Amm2, lies 11 meV per atom below the crystal. That structure has a formation energy of −0.646 eV per atom and 29.9 Å³ per atom, and is listed with 4 atoms in its primitive cell. On its own mesh of k-points, that structure's gap is zero in r²SCAN.", "Weak moments appear on a coarse mesh of k-points, but not on the finest."]}, "run_times": {"relaxation_and_ground_state": ["The learned potential PET-MAD, first guess at the structure, which DFT may not use (8 atoms): 8 s on 4 vCPUs (AMD EPYC).", "r²SCAN single point, 5 runs (8 atoms): from 7 s (36 k-points, spin-polarised) to 14 s (140 k-points, spin-polarised, light settings) on 4 vCPUs (AMD EPYC), summing to 52 s.", "r²SCAN single point, 2 runs (8 atoms, 378 k-points, spin-polarised): 36 to 55 s each on 16 vCPUs (Intel Xeon).", "r²SCAN relaxation (8 atoms, 168 k-points, spin-polarised, 5 steps): 11 s on 16 vCPUs (AMD EPYC).", "r²SCAN single point with band energies (8 atoms, 200 k-points, bands at 272 k-points): 7 s on 16 vCPUs (AMD EPYC).", "Together these used 33 vCPU-minutes."]}}